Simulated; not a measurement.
{"series": "Co adatoms on Cu(111), under strain", "what_changes": "the biaxial strain", "about": "These values are gathered from the members' own records, and the series may have further members that aren't given here. A pair of members is compared in the methods that have both. The methods disagree on it if two put it in opposite orders, each by more than any stated margin, and it's otherwise too close to tell if one is within that margin. Signs are counted likewise. A percentage is null where the mean size is within the margin. Agreement between methods doesn't show that they're right.", "quantities": [{"quantity": "barrier for hopping, in the easiest direction, in eV", "methods_and_checks": [{"for": ["3% of biaxial compression", "1.5% of biaxial compression", "1.5% of biaxial tension", "3% of biaxial tension"], "about": "Plane-wave PAW in the DFT code. Sites and paths were searched on a learned potential that was corrected to each member's first method, and were converged in every semilocal one, while any hybrid's values are single points. A barrier for hopping is the highest saddle on the lowest route that was found from the adatom's lowest site to a copy of it, less that site's energy. On flat faces, mostly of metals, r²SCAN+rVV10's barriers have a median error of 26% against 87 measurements, which misses our mark of 20%. No strained, capped, alloyed or partly covered metal was among them."}, {"for": ["no strain"], "about": "Plane-wave PAW in the DFT code. Sites and paths were searched on a learned potential that was corrected to each member's first method, and were converged in every semilocal one, while any hybrid's values are single points. A barrier for hopping is the highest saddle on the lowest route that was found from the adatom's lowest site to a copy of it, less that site's energy. On flat faces, mostly of metals, r²SCAN+rVV10's barriers have a median error of 26% against 87 measurements, which misses our mark of 20%."}], "members": [{"member": "3% of biaxial compression", "r²SCAN+rVV10": 0.012, "PBEsol": 0.02, "RPBE": 0.022}, {"member": "1.5% of biaxial compression", "r²SCAN+rVV10": 0.026, "PBEsol": 0.038, "RPBE": 0.036}, {"member": "no strain", "r²SCAN+rVV10": 0.037, "PBEsol": 0.05, "RPBE": 0.042}, {"member": "1.5% of biaxial tension", "r²SCAN+rVV10": 0.043, "PBEsol": 0.055, "RPBE": 0.047}, {"member": "3% of biaxial tension", "r²SCAN+rVV10": 0.044, "PBEsol": 0.051, "RPBE": 0.046}], "agreement": {"margin": 0.02, "all methods": {"on_each_member's_sign": {"agree": 4, "disagree": 0, "too_close_to_tell": 1}, "on_each_pair's_order": {"agree": 2, "disagree": 0, "too_close_to_tell": 8}}, "PBEsol against r²SCAN+rVV10": {"on_each_member's_sign": {"agree": 4, "disagree": 0, "too_close_to_tell": 1}, "on_each_pair's_order": {"agree": 3, "disagree": 0, "too_close_to_tell": 7}, "mean_difference": 0.0104, "mean_absolute_difference_as_percent_of_the_mean_size": 32.1, "mean_absolute_difference_in_changes_between_members_as_percent_of_their_mean_size": null}, "RPBE against r²SCAN+rVV10": {"on_each_member's_sign": {"agree": 4, "disagree": 0, "too_close_to_tell": 1}, "on_each_pair's_order": {"agree": 2, "disagree": 0, "too_close_to_tell": 8}, "mean_difference": 0.0062, "mean_absolute_difference_as_percent_of_the_mean_size": 19.1, "mean_absolute_difference_in_changes_between_members_as_percent_of_their_mean_size": null}}}, {"quantity": "adsorption energy, in eV", "methods_and_checks": ["Plane-wave PAW in the DFT code. Sites and paths were searched on a learned potential that was corrected to each member's first method, and were converged in every semilocal one, while any hybrid's values are single points. An adsorption energy is from the clean slab and the free atom, and is negative where the atom binds. Against 26 measured adsorption energies of metal atoms, nearly all on metals, r²SCAN+rVV10's median error is 26% (0.53 eV; always guessing the measured median gives 15%), and it binds too strongly in 21. That misses our mark of 10%."], "members": [{"member": "3% of biaxial compression", "r²SCAN+rVV10": -3.141, "PBEsol": -3.294, "RPBE": -2.321}, {"member": "1.5% of biaxial compression", "r²SCAN+rVV10": -3.128, "PBEsol": -3.29, "RPBE": -2.351}, {"member": "no strain", "r²SCAN+rVV10": -3.142, "PBEsol": -3.315, "RPBE": -2.401}, {"member": "1.5% of biaxial tension", "r²SCAN+rVV10": -3.147, "PBEsol": -3.335, "RPBE": -2.384}, {"member": "3% of biaxial tension", "r²SCAN+rVV10": -3.111, "PBEsol": -3.305, "RPBE": -2.347}], "agreement": {"margin": 0.02, "all methods": {"on_each_member's_sign": {"agree": 5, "disagree": 0}, "on_each_pair's_order": {"agree": 1, "disagree": 1, "too_close_to_tell": 8}}, "PBEsol against r²SCAN+rVV10": {"on_each_member's_sign": {"agree": 5, "disagree": 0}, "on_each_pair's_order": {"agree": 1, "disagree": 0, "too_close_to_tell": 9}, "mean_difference": -0.174, "mean_absolute_difference_as_percent_of_the_mean_size": 5.6, "mean_absolute_difference_in_changes_between_members_as_percent_of_their_mean_size": null}, "RPBE against r²SCAN+rVV10": {"on_each_member's_sign": {"agree": 5, "disagree": 0}, "on_each_pair's_order": {"agree": 2, "disagree": 1, "too_close_to_tell": 7}, "mean_difference": 0.773, "mean_absolute_difference_as_percent_of_the_mean_size": 24.7, "mean_absolute_difference_in_changes_between_members_as_percent_of_their_mean_size": null}}}]}